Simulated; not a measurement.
{"material": "amorphous SiO₂/largely crystalline HfO₂ with an oxide layer of 75% Be and 25% Sr", "family": "dipole layers between amorphous silica and largely crystalline hafnia", "design": {"dopant": "Be", "codopant": "Sr", "share": 25}, "added_cations_1e14_per_cm2": {"Be": 5.44, "Sr": 1.81}, "method": "Learned potentials made this structure. NEP89 quenched the two films, and PET-MAD relaxed them, and then, with every mass set to 25 u, melted the middle of the stack at 5000 K, held it at 3200 K for 4.5 ps, cooled it to 1400 K in 9 ps and then to 100 K, and relaxed it. r²SCAN at 500 eV (PAW, Γ point, dipole correction) then relaxed it for up to 12 steps, towards 0.12 eV/Å. Atoms tagged 0 stayed where the potentials put them, and those tagged 2 moved as one body. The undoped stacks' and crystalline oxides' values were calculated beforehand in the DFT code, with the same PAW files. A threshold shift is the vacuum step of a blank, which is the same stack with a layer of HfO₂, less this stack's.", "check_against_measurements": "This method missed its check: for six elements, differences between mean shifts were 0.32 V off, where 0.25 was allowed and predicting no change gives 0.44. That supports a large change's direction, and not its size. The other quantities are unchecked. No measured shift was compared for Be. Measured with Sr alone, in other stacks: the most negative of five caps of unknown dose (Kirsch et al., Applied Physics Letters, 2008), whose shifts were 0.25 to 0.6 V in size (Sivasubramani et al., VLSI Symposium 2007).", "limits": "There is no silicon channel, gate metal or fixed charge, and the layer was put at the interface by hand. The potentials have no explicit long-range electrostatics. PET-MAD's energies favour large dipoles more than r²SCAN's do, so it probably exaggerates differences between layers. The slab's free faces can set its gap. The melt's height is fixed by an assumed volume for each oxide, which the added thickness mostly repeats.", "note": "This is one small glass. Its step scatters from glass to glass by 0.6 to 1.2 V, depending on the layer, so only the mean of many is a prediction. A state's shares are as the DFT code divides it among the atoms, and another division would give other shares.", "zero_of_the_shifts": "The blank only adds HfO₂ to HfO₂, which should shift nothing, yet its vacuum step lies 0.26 ± 0.05 V from that of the stack with no layer, for an unknown cause. So the zero of these shifts is unsure by about that much, and those from the blank were mostly more negative than the measured ones.", "threshold_shift_of_all_cells_V": {"mean": -0.321, "standard_error": 0.072, "cells": 128, "mean_from_the_stack_with_no_layer": -0.056}, "r2SCAN": {"vacuum_step_hafnia_less_silica_eV": -0.991, "slab_gap_eV": 4.05, "highest_filled_state_shares": {"O": 0.94, "Si": 0.01, "Hf": 0.02, "Sr": 0.0, "Be": 0.02}, "lowest_empty_state_shares": {"O": 0.4, "Si": 0.0, "Hf": 0.6, "Sr": 0.0, "Be": 0.0}, "threshold_shift_V": -0.502, "largest_force_left_eV_per_angstrom": 0.037, "dopants": {"Be": {"effective_coordination_number": 3.22, "oxygen_bond_angstrom": 1.56, "share_of_its_oxygens_on_Si": 0.33, "share_of_its_oxygens_on_Hf": 0.67}, "Sr": {"effective_coordination_number": 5.56, "oxygen_bond_angstrom": 2.6, "share_of_its_oxygens_on_Si": 0.92, "share_of_its_oxygens_on_Hf": 0.58}}, "Si_O_Si_bridges": 38, "oxygens_on_one_Si": 19, "O_O_bonds": 0}, "HSE06_on_that_structure": {"vacuum_step_hafnia_less_silica_eV": -1.115, "slab_gap_eV": 5.131}, "structure_from_the_learned_potentials": {"cell_angstrom": [10.5, 10.5, 28.0], "elements": "O Si Si O O Si Si O O Si O O Si O O O O O Si O O O O O O O O O Si O O Si O O O Si Si O O O Si O O O Si O O Si O O Si Si Si O Si O O O O Si O O Si Si Si O Si Si O O O O Hf Hf O Hf Hf O O O Hf Hf O O O O O O O O O O Hf O O O Hf Hf Hf O O O O O O Hf O Hf O O O O O O O O O Hf Hf Hf O O O Hf O O O Hf O O Hf Hf Hf O O Hf O O Hf O O Hf O Hf O O Sr Be Be O Be O O Be Sr Be O Be O O", "tags": "1000101111101001001100001010101011101111000010000101110001101010001001101211121122121222121222211212211122211212112222212111111212112122221111221111111111111111", "positions_angstrom": [[8.094, 10.148, 12.673], [2.773, 7.508, 6.182], [5.548, 6.995, 6.986], [3.584, 1.217, 7.927], [3.843, 8.757, 11.851], [3.217, 6.475, 8.692], [10.478, 4.69, 10.573], [2.85, 1.495, 10.45], [4.414, 9.93, 9.624], [5.143, 9.251, 10.952], [8.203, 2.554, 9.261], [2.497, 7.604, 7.781], [4.972, 9.93, 15.166], [8.548, 8.969, 6.024], [0.393, 4.509, 6.76], [3.488, 0.005, 14.963], [6.854, 7.806, 7.498], [10.115, 5.268, 9.124], [4.056, 0.984, 9.439], [5.719, 0.073, 11.734], [9.142, 8.653, 8.594], [6.147, 5.694, 6.224], [2.276, 0.732, 5.794], [8.913, 0.657, 7.561], [1.176, 3.606, 10.353], [10.33, 0.14, 5.417], [2.512, 3.063, 12.503], [8.212, 4.478, 7.468], [0.159, 1.008, 15.248], [4.796, 1.503, 5.644], [9.14, 4.021, 11.215], [2.027, 4.667, 6.714], [3.145, 6.705, 10.346], [0.654, 7.495, 15.121], [5.316, 1.958, 9.779], [0.05, 9.358, 9.015], [5.309, 3.58, 9.646], [6.16, 8.073, 10.826], [6.178, 0.58, 15.312], [2.113, 7.299, 12.852], [6.69, 4.342, 6.925], [7.545, 0.778, 5.301], [4.416, 7.71, 6.03], [2.776, 3.269, 6.304], [7.294, 0.445, 11.542], [5.593, 3.934, 8.067], [2.401, 5.958, 5.746], [9.656, 5.201, 7.576], [9.346, 6.672, 6.965], [7.535, 2.033, 11.777], [8.824, 0.057, 6.029], [2.603, 3.082, 10.921], [3.496, 7.134, 11.957], [0.543, 9.604, 10.435], [1.202, 10.078, 6.122], [2.55, 5.073, 8.202], [4.798, 6.534, 8.346], [0.306, 5.956, 11.444], [3.852, 3.949, 10.265], [6.364, 1.635, 6.058], [6.55, 4.157, 10.53], [6.475, 1.238, 7.64], [7.866, 3.198, 10.728], [3.366, 1.736, 6.411], [7.773, 1.135, 8.623], [0.888, 9.844, 7.712], [7.672, 5.082, 15.635], [8.456, 7.984, 7.29], [6.737, 3.186, 5.813], [4.524, 6.282, 12.89], [7.668, 0.158, 9.928], [1.851, 8.677, 5.528], [4.554, 3.281, 18.485], [4.607, 2.166, 22.274], [9.077, 0.837, 15.431], [1.946, 3.575, 14.38], [1.214, 8.454, 18.582], [2.856, 1.017, 22.698], [1.66, 9.27, 16.835], [6.748, 4.924, 14.272], [2.854, 10.083, 21.17], [6.359, 10.082, 21.168], [1.096, 1.382, 16.597], [4.606, 3.419, 20.692], [7.938, 3.793, 16.61], [6.358, 8.709, 22.638], [9.857, 8.708, 22.65], [8.117, 8.671, 20.687], [1.243, 5.31, 13.908], [2.854, 6.27, 22.699], [6.302, 9.896, 19.059], [4.606, 0.694, 20.883], [9.854, 4.828, 21.174], [8.106, 5.947, 20.879], [6.357, 1.017, 22.697], [2.9, 9.865, 18.977], [8.016, 8.506, 18.538], [4.606, 7.416, 22.27], [2.522, 5.654, 17.341], [1.098, 8.67, 20.687], [8.109, 3.421, 20.69], [9.884, 9.281, 18.931], [6.486, 5.934, 16.444], [0.6, 2.132, 14.182], [1.105, 0.698, 20.881], [2.853, 4.83, 21.177], [4.605, 5.944, 20.884], [0.958, 3.024, 18.389], [6.429, 4.7, 18.983], [6.358, 3.458, 22.645], [6.554, 2.154, 18.607], [8.108, 0.697, 20.878], [4.33, 4.662, 17.062], [9.904, 4.627, 18.967], [1.105, 3.419, 20.694], [2.852, 8.71, 22.638], [6.356, 6.269, 22.697], [8.108, 2.164, 22.272], [6.356, 4.83, 21.174], [8.18, 3.359, 18.521], [4.607, 8.669, 20.687], [3.117, 6.436, 15.514], [0.68, 6.654, 17.913], [6.347, 0.612, 17.38], [6.191, 7.354, 18.643], [2.684, 2.022, 18.584], [1.416, 4.074, 16.668], [8.108, 7.416, 22.27], [8.463, 6.628, 18.075], [9.852, 3.456, 22.648], [2.862, 0.501, 17.143], [4.838, 5.348, 15.008], [1.103, 7.417, 22.271], [2.782, 4.526, 19.06], [9.853, 6.265, 22.699], [9.856, 10.078, 21.172], [9.856, 1.013, 22.699], [1.104, 5.945, 20.883], [4.625, 8.484, 18.64], [9.714, 2.103, 18.508], [4.588, 1.658, 17.17], [7.89, 9.866, 14.678], [2.856, 3.459, 22.65], [1.105, 2.163, 22.276], [4.772, 9.578, 16.879], [8.637, 8.105, 14.48], [7.011, 7.029, 12.765], [1.862, 6.694, 14.545], [1.08, 6.161, 12.646], [3.075, 7.287, 18.491], [9.83, 5.958, 18.16], [5.837, 8.82, 14.398], [0.659, 10.095, 14.586], [0.988, 8.92, 15.484], [1.906, 10.287, 12.493], [9.648, 7.087, 15.008], [7.697, 9.583, 16.898], [6.751, 6.013, 18.034], [9.103, 5.726, 15.364], [3.884, 3.727, 14.695]]}, "structure_after_r2SCAN": {"cell_angstrom": [10.5, 10.5, 28.0], "elements": "O Si Si O O Si Si O O Si O O Si O O O O O Si O O O O O O O O O Si O O Si O O O Si Si O O O Si O O O Si O O Si O O Si Si Si O Si O O O O Si O O Si Si Si O Si Si O O O O Hf Hf O Hf Hf O O O Hf Hf O O O O O O O O O O Hf O O O Hf Hf Hf O O O O O O Hf O Hf O O O O O O O O O Hf Hf Hf O O O Hf O O O Hf O O Hf Hf Hf O O Hf O O Hf O O Hf O Hf O O Sr Be Be O Be O O Be Sr Be O Be O O", "tags": "1000101111101001001100001010101011101111000010000101110001101010001001101211121122121222121222211212211122211212112222212111111212112122221111221111111111111111", "positions_angstrom": [[8.246, 10.087, 12.478], [2.773, 7.508, 6.182], [5.548, 6.995, 6.986], [3.584, 1.217, 7.927], [3.909, 8.685, 11.803], [3.217, 6.475, 8.692], [10.43, 4.756, 10.606], [2.782, 1.476, 10.292], [4.444, 9.918, 9.612], [5.195, 9.194, 10.908], [8.208, 2.548, 9.267], [2.497, 7.604, 7.781], [5.07, 9.727, 14.784], [8.548, 8.969, 6.024], [0.393, 4.509, 6.76], [3.588, -0.17, 14.584], [6.854, 7.806, 7.498], [10.115, 5.268, 9.124], [4.068, 0.962, 9.414], [5.775, -0.003, 11.72], [9.142, 8.653, 8.594], [6.147, 5.694, 6.224], [2.276, 0.732, 5.794], [8.913, 0.657, 7.561], [1.183, 3.722, 10.487], [10.33, 0.14, 5.417], [2.525, 2.665, 12.44], [8.212, 4.478, 7.468], [0.122, 0.812, 14.972], [4.796, 1.503, 5.644], [9.095, 4.053, 11.223], [2.027, 4.667, 6.714], [3.126, 6.664, 10.314], [0.683, 7.252, 14.838], [5.314, 1.942, 9.787], [0.05, 9.358, 9.015], [5.29, 3.564, 9.643], [6.192, 8.016, 10.681], [6.276, 0.366, 14.937], [2.2, 7.182, 12.77], [6.69, 4.342, 6.925], [7.545, 0.778, 5.301], [4.416, 7.71, 6.03], [2.776, 3.269, 6.304], [7.329, 0.41, 11.484], [5.593, 3.934, 8.067], [2.401, 5.958, 5.746], [9.656, 5.201, 7.576], [9.346, 6.672, 6.965], [7.528, 1.998, 11.752], [8.824, 0.057, 6.029], [2.587, 3.014, 10.902], [3.566, 7.073, 11.882], [0.563, 9.615, 10.424], [1.202, 10.078, 6.122], [2.55, 5.073, 8.202], [4.798, 6.534, 8.346], [0.113, 6.087, 11.442], [3.837, 3.915, 10.285], [6.364, 1.635, 6.058], [6.537, 4.148, 10.524], [6.475, 1.238, 7.64], [7.852, 3.183, 10.732], [3.366, 1.736, 6.411], [7.773, 1.135, 8.623], [0.888, 9.844, 7.712], [7.748, 4.763, 15.206], [8.456, 7.984, 7.29], [6.737, 3.186, 5.813], [4.615, 6.14, 12.701], [7.652, 0.132, 9.877], [1.851, 8.677, 5.528], [4.684, 3.036, 18.11], [4.722, 1.922, 21.882], [9.069, 0.6, 15.297], [1.877, 3.362, 14.268], [1.322, 8.25, 18.191], [2.971, 0.774, 22.306], [1.755, 9.072, 16.444], [6.782, 4.581, 13.879], [2.968, 9.84, 20.778], [6.474, 9.838, 20.777], [1.218, 1.21, 16.203], [4.721, 3.175, 20.3], [8.031, 3.499, 16.21], [6.474, 8.465, 22.247], [9.972, 8.464, 22.258], [8.232, 8.427, 20.295], [1.377, 5.102, 13.62], [2.969, 6.026, 22.307], [6.409, 9.661, 18.668], [4.722, 0.45, 20.491], [9.969, 4.584, 20.783], [8.221, 5.703, 20.487], [6.472, 0.773, 22.305], [3.01, 9.648, 18.585], [8.119, 8.233, 18.161], [4.721, 7.173, 21.878], [2.652, 5.458, 17.05], [1.213, 8.427, 20.295], [8.224, 3.177, 20.298], [9.982, 9.045, 18.533], [6.607, 5.662, 16.031], [0.473, 1.959, 13.896], [1.22, 0.454, 20.489], [2.968, 4.586, 20.785], [4.72, 5.7, 20.492], [1.072, 2.793, 18.072], [6.566, 4.465, 18.588], [6.473, 3.215, 22.253], [6.694, 1.904, 18.244], [8.223, 0.454, 20.486], [4.452, 4.445, 16.74], [10.016, 4.402, 18.583], [1.22, 3.176, 20.302], [2.967, 8.466, 22.246], [6.471, 6.025, 22.305], [8.223, 1.92, 21.88], [6.471, 4.587, 20.782], [8.299, 3.119, 18.133], [4.722, 8.425, 20.295], [3.234, 6.268, 15.26], [0.794, 6.438, 17.563], [6.489, 0.392, 16.984], [6.28, 7.1, 18.217], [2.809, 1.799, 18.192], [1.478, 3.901, 16.366], [8.223, 7.173, 21.878], [8.581, 6.377, 17.657], [9.967, 3.213, 22.256], [2.976, 0.289, 16.751], [4.906, 5.1, 14.666], [1.218, 7.174, 21.879], [2.892, 4.278, 18.704], [9.968, 6.021, 22.307], [9.971, 9.835, 20.78], [9.971, 0.77, 22.308], [1.219, 5.701, 20.491], [4.745, 8.272, 18.249], [9.841, 1.865, 18.165], [4.728, 1.429, 16.813], [7.979, 9.558, 14.392], [2.971, 3.215, 22.258], [1.22, 1.92, 21.884], [4.86, 9.37, 16.487], [8.704, 7.804, 14.07], [7.176, 6.677, 12.365], [1.977, 6.504, 14.327], [1.087, 6.137, 12.524], [3.18, 7.078, 18.171], [9.952, 5.726, 17.773], [5.956, 8.594, 14.069], [0.599, 9.897, 14.29], [1.005, 8.704, 15.134], [2.011, 10.441, 12.367], [9.703, 6.795, 14.628], [7.746, 9.255, 16.524], [6.864, 5.765, 17.616], [9.17, 5.404, 14.882], [3.841, 3.537, 14.442]]}, "run_times": ["melt and quench of 2 cells with the learned potential PET-MAD, 64 runs (160 atoms): 2,404 to 5,234 s each on 4 vCPUs (AMD EPYC, Intel Xeon).", "r²SCAN relaxation, 128 runs (160 atoms): 104 to 851 s each on 16 vCPUs (AMD EPYC, Intel Xeon).", "HSE06 single point, 4 runs (160 atoms): 372 to 573 s each on 16 vCPUs (AMD EPYC, Intel Xeon)."]}